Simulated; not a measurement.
{"formula": "ZnSb2", "space_group": "P2_1/c", "property": "dielectric response", "method": {"name": "r²SCAN perturbation theory for the field, and r²SCAN+rVV10 finite displacements for the vibrations, at 0 K", "program": "dft", "known_error": "In our tests against measurements, in r²SCAN, electronic permittivities of main-group and closed-shell compounds were typically 4% too high (65 crystals), and static ones under 20 were 4% off (85, mostly measured at room temperature)."}, "notes": ["In our tests on crystals that have gaps under 1.5 eV and no Pb or Bi, the electronic permittivity was up to 40% off.", "The indices and the reflectance, at normal incidence, hold well below the gap and above the vibrations, and the polarisability is by Clausius and Mossotti's relation. A single permittivity is a mean over directions, and the single index and the reflectance follow from the mean electronic permittivity. The principal indices are listed lowest first, and the birefringence is their spread.", "Tensors have x along a and y in the plane of a and b, and a Born tensor is that of the atom at its site's listed position, with a row for each direction of the field. An element's sites are numbered in the structure's order.", "The listed frequencies are harmonic, at Γ and transverse, with each degenerate set given once. Stability away from Γ wasn't calculated.", "The values leave out spin–orbit coupling.", "The remaining notes are on the crystal's structure and ground state.", "Without spin–orbit coupling, a narrow gap in r²SCAN+rVV10 of a compound of Sb, Te, Hg or Tl can be too wide as well as too narrow."], "caution": "Some of these results are doubtful; see the notes after them.", "structure": {"cell": {"a": 10.102, "b": 8.443, "c": 8.788, "beta": 102.55}, "sites": [["Zn", "4e", 0.0888, 0.2488, 0.397], ["Zn", "4e", 0.3857, 0.5993, 0.7217], ["Sb", "4e", 0.0509, 0.7461, 0.3879], ["Sb", "4e", 0.241, 0.5065, 0.9247], ["Sb", "4e", 0.2441, 0.5024, 0.4458], ["Sb", "4e", 0.398, 0.5849, 0.2235]], "relaxed_in": "r²SCAN+rVV10", "starting_structure": "a guess, made by putting other elements into another crystal's structure, and relaxing or resizing it with learned potentials"}, "values": {"static_permittivity": 14.9, "electronic_permittivity": 13.9, "ionic_permittivity": 0.98, "refractive_index": 3.73, "principal_refractive_indices": [3.569, 3.68, 3.927], "birefringence": 0.358, "reflectance_below_the_gap": 0.333, "electronic_polarisability_Å3_per_formula_unit": 17.7, "static_permittivity_tensor": [[14.6, 0, -0.3], [0, 13.9, 0], [-0.3, 0, 16.2]], "electronic_permittivity_tensor": [[13.6, 0, -0.4], [0, 12.7, 0], [-0.4, 0, 15.3]], "born_charges_e": [{"site": "Zn1", "mean": 1.47, "tensor": [[1.28, -0.02, -0.01], [0.02, 1.83, 0.05], [0, 0.07, 1.31]]}, {"site": "Zn2", "mean": 1.41, "tensor": [[1.56, -0.64, 0.07], [-0.52, 1.37, -0.12], [0.05, -0.13, 1.3]]}, {"site": "Sb1", "mean": -0.7, "tensor": [[-0.91, -0.18, -0.04], [-0.16, -0.43, -0.08], [-0.01, -0.17, -0.78]]}, {"site": "Sb2", "mean": -0.74, "tensor": [[-0.77, 0.08, 0.28], [-0.14, -0.74, 0.09], [0.35, 0.15, -0.71]]}, {"site": "Sb3", "mean": -0.79, "tensor": [[-0.59, 0.22, -0.23], [-0.02, -0.87, -0.13], [-0.32, -0.08, -0.91]]}, {"site": "Sb4", "mean": -0.66, "tensor": [[-0.58, -0.1, -0.07], [0.03, -1.17, 0], [-0.07, -0.03, -0.21]]}], "infrared_active_frequencies_cm-1": [43, 46, 50, 55, 58, 62, 66, 70, 71, 102, 114, 128, 131, 147, 149, 159, 162, 164, 170, 172, 173, 177, 178, 180, 184, 188, 191, 195, 199, 200, 206, 208, 221], "permittivity_that_each_adds": [0.05, 0.04, 0.0, 0.04, 0.0, 0.02, 0.01, 0.0, 0.01, 0.02, 0.11, 0.01, 0.02, 0.13, 0.01, 0.04, 0.0, 0.03, 0.0, 0.0, 0.01, 0.01, 0.07, 0.0, 0.1, 0.0, 0.0, 0.05, 0.06, 0.04, 0.04, 0.0, 0.05], "other_optical_frequencies_cm-1": [34, 37, 42, 45, 46, 52, 53, 54, 62, 63, 66, 66, 75, 101, 123, 125, 143, 153, 160, 161, 165, 170, 172, 175, 177, 178, 179, 184, 187, 192, 196, 198, 201, 204, 207, 222], "highest_polar_longitudinal_frequency_cm-1": 222}, "ground_state": {"method": "r²SCAN+rVV10", "program": "dft", "energy_above_hull_meV_per_atom": 0, "magnetic_order": "none"}, "notes_on_the_results": {"notes": ["The least direct gap is only 0.56 eV in r²SCAN+rVV10, whose gaps are usually too narrow, so the electronic permittivity and the figures that grow with it may be too large. In our tests r²SCAN's ε∞ was 7% above measurement in GaAs, but 29% in Cu₂O, whose band edge has d states.", "Of the 0.98 that the ions add to the mean permittivity, 0.13 comes from the vibration at 147 cm⁻¹ (kinetic energy 59% Zn and 41% Sb), 0.11 from that at 114 cm⁻¹ (85% Sb and 15% Zn) and 0.10 from that at 184 cm⁻¹ (59% Zn and 41% Sb). The polar vibrations' mean frequency, weighted by what each adds and taken over inverse squares, is 97 cm⁻¹.", "The lowest optical vibration's kinetic energy is 88% Sb and 12% Zn, and the highest one's 60% Zn and 40% Sb.", "The structure's symmetry forbids piezoelectricity."]}, "run_times": {"this_property": ["r²SCAN+rVV10 finite-difference Γ-point phonons with their ground state (24 atoms, 60 k-points): 24 min on 16 vCPUs (Intel Xeon).", "r²SCAN DFPT permittivity and Born charges with their ground state (24 atoms, 60 k-points, further k-points of its own for the field's response): 11 min on 16 vCPUs (AMD EPYC).", "Together these used 9.4 vCPU-hours."]}}